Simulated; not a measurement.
{"series": "Ions by the loss of X from Sn(O)X2, in the gas", "what_changes": "the ligand X", "about": "These values are gathered from the members' own records, and the series may have further members that aren't given here. A pair of members is compared in the methods that have both. The methods disagree on it if two put it in opposite orders, each by more than any stated margin, and it's otherwise too close to tell if one is within that margin. Signs are counted likewise. A percentage is null where the mean size is within the margin. Agreement between methods doesn't show that they're right.", "quantities": [{"quantity": "the threshold at 0 K of dissociative attachment, with the electron on what is lost, in eV", "methods_and_checks": ["A threshold is the least energy that an electron has to bring for the parts at rest, with no barrier or resonance calculated, and a negative one means that the step gives out energy. Single points in PySCF, in a triple-zeta basis with diffuse functions (quadruple zeta for CCSD(T)), on ωB97X-D3(BJ) structures, with a shared spin–orbit shift and, unless the value is vertical, zero-point energy. A member may never have been made. Each ion has the lowest form that any start reached. Other isomers weren't searched for, and may lie lower. Thresholds of attachment aren't checked against measurements."], "members": [{"member": "e⁻ + Sn(O)Me2 → Sn(O)Me + CH3⁻ (X = Me)", "ωB97M-V": 2.25, "PBE0-D3(BJ)": 2.28, "r²SCAN-D4": 2.14, "B2GP-PLYP-D3(BJ)": 2.54, "CCSD(T)": 2.37}, {"member": "e⁻ + SnOF2 → SnOF + F⁻ (X = F)", "ωB97M-V": 0.25, "PBE0-D3(BJ)": 0.3, "r²SCAN-D4": 0.44, "B2GP-PLYP-D3(BJ)": 0.38, "CCSD(T)": 0.53}, {"member": "e⁻ + SnOCl2 → SnOCl + Cl⁻ (X = Cl)", "ωB97M-V": -0.86, "PBE0-D3(BJ)": -0.78, "r²SCAN-D4": -0.73, "B2GP-PLYP-D3(BJ)": -0.63, "CCSD(T)": -0.58}, {"member": "e⁻ + SnOBr2 → SnOBr + Br⁻ (X = Br)", "ωB97M-V": -1.06, "PBE0-D3(BJ)": -0.96, "r²SCAN-D4": -0.92, "B2GP-PLYP-D3(BJ)": -0.77, "CCSD(T)": -0.8}, {"member": "e⁻ + SnOI2 → SnOI + I⁻ (X = I)", "ωB97M-V": -1.29, "PBE0-D3(BJ)": -1.17, "r²SCAN-D4": -1.18, "B2GP-PLYP-D3(BJ)": -0.9, "CCSD(T)": -1.02}, {"member": "e⁻ + SnO(OH)2 → SnO(OH) + OH⁻ (X = OH, hydroxo)", "ωB97M-V": 1.13, "PBE0-D3(BJ)": 1.2, "r²SCAN-D4": 1.25, "B2GP-PLYP-D3(BJ)": 1.28, "CCSD(T)": 1.36}], "agreement": {"margin": 0.05, "all methods": {"on_each_member's_sign": {"agree": 6, "disagree": 0}, "on_each_pair's_order": {"agree": 15, "disagree": 0}}, "PBE0-D3(BJ) against ωB97M-V": {"on_each_member's_sign": {"agree": 6, "disagree": 0}, "on_each_pair's_order": {"agree": 15, "disagree": 0}, "mean_difference": 0.075, "mean_absolute_difference_as_percent_of_the_mean_size": 6.6, "mean_absolute_difference_in_changes_between_members_as_percent_of_their_mean_size": 2.4}, "r²SCAN-D4 against ωB97M-V": {"on_each_member's_sign": {"agree": 6, "disagree": 0}, "on_each_pair's_order": {"agree": 15, "disagree": 0}, "mean_difference": 0.0967, "mean_absolute_difference_as_percent_of_the_mean_size": 11.7, "mean_absolute_difference_in_changes_between_members_as_percent_of_their_mean_size": 6.3}, "B2GP-PLYP-D3(BJ) against ωB97M-V": {"on_each_member's_sign": {"agree": 6, "disagree": 0}, "on_each_pair's_order": {"agree": 15, "disagree": 0}, "mean_difference": 0.247, "mean_absolute_difference_as_percent_of_the_mean_size": 21.6, "mean_absolute_difference_in_changes_between_members_as_percent_of_their_mean_size": 7.0}, "CCSD(T) against ωB97M-V": {"on_each_member's_sign": {"agree": 6, "disagree": 0}, "on_each_pair's_order": {"agree": 15, "disagree": 0}, "mean_difference": 0.24, "mean_absolute_difference_as_percent_of_the_mean_size": 21.1, "mean_absolute_difference_in_changes_between_members_as_percent_of_their_mean_size": 3.8}}}, {"quantity": "the threshold at 0 K of dissociative ionisation, in eV", "methods_and_checks": ["A threshold is the least energy that an electron has to bring for the parts at rest, with no barrier or resonance calculated, and a negative one means that the step gives out energy. Single points in PySCF, in a triple-zeta basis with diffuse functions (quadruple zeta for CCSD(T)), on ωB97X-D3(BJ) structures, with a shared spin–orbit shift and, unless the value is vertical, zero-point energy. A member may never have been made. Each ion has the lowest form that any start reached. Other isomers weren't searched for, and may lie lower. The check that follows covers only the members that are marked as within it. On 16 measured thresholds of dissociative ionisation (of halomethanes, three hydrides and three carbonyls), ωB97M-V is off by a mean of 0.25 eV (2.1%), which passes the limit of 3% that was set beforehand, as do its trends."], "members": [{"member": "e⁻ + Sn(O)Me2 → Sn(O)Me⁺ (rearranged) + CH3 + 2 e⁻ (X = Me)", "note": "Sn(O)Me⁺ has 1 stretched or broken Sn–C bond (3.29 Å) and 1 new O–C contact at a bonding distance (1.43 Å). So this value isn't comparable with an intact ion's.", "ωB97M-V": 7.57, "PBE0-D3(BJ)": 7.61, "r²SCAN-D4": 7.6, "B2GP-PLYP-D3(BJ)": 7.6, "CCSD(T)": 7.77}, {"member": "e⁻ + SnOF2 → SnOF⁺ + F + 2 e⁻ (X = F)", "note": "The triplet of SnOF⁺ lies too close to its singlet to be sure of its spin.", "ωB97M-V": 13.81, "PBE0-D3(BJ)": 13.67, "r²SCAN-D4": 13.8, "B2GP-PLYP-D3(BJ)": 13.71, "CCSD(T)": 13.8}, {"member": "e⁻ + SnOCl2 → SnOCl⁺ (rearranged) + Cl + 2 e⁻ (X = Cl)", "note": "SnOCl⁺ has 1 new O–Cl contact at a bonding distance (1.70 Å). So this value isn't comparable with an intact ion's.", "ωB97M-V": 11.38, "PBE0-D3(BJ)": 11.48, "r²SCAN-D4": 11.7, "B2GP-PLYP-D3(BJ)": 11.53, "CCSD(T)": 11.59}, {"member": "e⁻ + SnOBr2 → SnOBr⁺ (rearranged) + Br + 2 e⁻ (X = Br)", "note": "SnOBr⁺ has 1 new O–Br contact at a bonding distance (1.84 Å). So this value isn't comparable with an intact ion's.", "ωB97M-V": 10.44, "PBE0-D3(BJ)": 10.66, "r²SCAN-D4": 10.87, "B2GP-PLYP-D3(BJ)": 10.67, "CCSD(T)": 10.66}, {"member": "e⁻ + SnOI2 → SnOI⁺ (rearranged) + I + 2 e⁻ (X = I)", "note": "SnOI⁺ has 1 new O–I contact at a bonding distance (2.00 Å). So this value isn't comparable with an intact ion's.", "ωB97M-V": 9.22, "PBE0-D3(BJ)": 9.49, "r²SCAN-D4": 9.62, "B2GP-PLYP-D3(BJ)": 9.49, "CCSD(T)": 9.39}, {"member": "e⁻ + SnO(OH)2 → SnO(OH)⁺ (rearranged) + OH + 2 e⁻ (X = OH, hydroxo)", "note": "SnO(OH)⁺ has 1 new O–O contact at a bonding distance (1.47 Å). So this value isn't comparable with an intact ion's.", "ωB97M-V": 11.58, "PBE0-D3(BJ)": 11.57, "r²SCAN-D4": 11.77, "B2GP-PLYP-D3(BJ)": 11.83, "CCSD(T)": 11.92}], "agreement": {"margin": 0.05, "all methods": {"on_each_member's_sign": {"agree": 6, "disagree": 0}, "on_each_pair's_order": {"agree": 15, "disagree": 0}}, "PBE0-D3(BJ) against ωB97M-V": {"on_each_member's_sign": {"agree": 6, "disagree": 0}, "on_each_pair's_order": {"agree": 15, "disagree": 0}, "mean_difference": 0.08, "mean_absolute_difference_as_percent_of_the_mean_size": 1.2, "mean_absolute_difference_in_changes_between_members_as_percent_of_their_mean_size": 7.1}, "r²SCAN-D4 against ωB97M-V": {"on_each_member's_sign": {"agree": 6, "disagree": 0}, "on_each_pair's_order": {"agree": 15, "disagree": 0}, "mean_difference": 0.227, "mean_absolute_difference_as_percent_of_the_mean_size": 2.2, "mean_absolute_difference_in_changes_between_members_as_percent_of_their_mean_size": 8.8}, "B2GP-PLYP-D3(BJ) against ωB97M-V": {"on_each_member's_sign": {"agree": 6, "disagree": 0}, "on_each_pair's_order": {"agree": 15, "disagree": 0}, "mean_difference": 0.138, "mean_absolute_difference_as_percent_of_the_mean_size": 1.6, "mean_absolute_difference_in_changes_between_members_as_percent_of_their_mean_size": 6.6}, "CCSD(T) against ωB97M-V": {"on_each_member's_sign": {"agree": 6, "disagree": 0}, "on_each_pair's_order": {"agree": 15, "disagree": 0}, "mean_difference": 0.188, "mean_absolute_difference_as_percent_of_the_mean_size": 1.8, "mean_absolute_difference_in_changes_between_members_as_percent_of_their_mean_size": 4.9}}}, {"quantity": "the threshold at 0 K of dissociative attachment, with the electron on what remains, in eV", "methods_and_checks": ["A threshold is the least energy that an electron has to bring for the parts at rest, with no barrier or resonance calculated, and a negative one means that the step gives out energy. Single points in PySCF, in a triple-zeta basis with diffuse functions (quadruple zeta for CCSD(T)), on ωB97X-D3(BJ) structures, with a shared spin–orbit shift and, unless the value is vertical, zero-point energy. A member may never have been made. Each ion has the lowest form that any start reached. Other isomers weren't searched for, and may lie lower. Thresholds of attachment aren't checked against measurements."], "members": [{"member": "e⁻ + Sn(O)Me2 → Sn(O)Me⁻ + CH3 (X = Me)", "ωB97M-V": 0.08, "PBE0-D3(BJ)": 0.11, "r²SCAN-D4": -0.09, "B2GP-PLYP-D3(BJ)": 0.0, "CCSD(T)": 0.03}, {"member": "e⁻ + SnOF2 → SnOF⁻ + F (X = F)", "ωB97M-V": 0.62, "PBE0-D3(BJ)": 0.62, "r²SCAN-D4": 0.76, "B2GP-PLYP-D3(BJ)": 0.53, "CCSD(T)": 0.67}, {"member": "e⁻ + SnOCl2 → SnOCl⁻ + Cl (X = Cl)", "ωB97M-V": -0.44, "PBE0-D3(BJ)": -0.34, "r²SCAN-D4": -0.31, "B2GP-PLYP-D3(BJ)": -0.53, "CCSD(T)": -0.47}, {"member": "e⁻ + SnOBr2 → SnOBr⁻ + Br (X = Br)", "ωB97M-V": -1.05, "PBE0-D3(BJ)": -0.83, "r²SCAN-D4": -0.8, "B2GP-PLYP-D3(BJ)": -1.0, "CCSD(T)": -1.01}, {"member": "e⁻ + SnOI2 → SnOI⁻ + I (X = I)", "ωB97M-V": -1.66, "PBE0-D3(BJ)": -1.39, "r²SCAN-D4": -1.41, "B2GP-PLYP-D3(BJ)": -1.5, "CCSD(T)": -1.59}, {"member": "e⁻ + SnO(OH)2 → SnO(OH)⁻ + OH (X = OH, hydroxo)", "ωB97M-V": 0.12, "PBE0-D3(BJ)": 0.15, "r²SCAN-D4": 0.15, "B2GP-PLYP-D3(BJ)": 0.08, "CCSD(T)": 0.18}], "agreement": {"margin": 0.05, "all methods": {"on_each_member's_sign": {"agree": 5, "disagree": 1}, "on_each_pair's_order": {"agree": 14, "disagree": 0, "too_close_to_tell": 1}}, "PBE0-D3(BJ) against ωB97M-V": {"on_each_member's_sign": {"agree": 6, "disagree": 0}, "on_each_pair's_order": {"agree": 14, "disagree": 0, "too_close_to_tell": 1}, "mean_difference": 0.108, "mean_absolute_difference_as_percent_of_the_mean_size": 16.4, "mean_absolute_difference_in_changes_between_members_as_percent_of_their_mean_size": 12.9}, "r²SCAN-D4 against ωB97M-V": {"on_each_member's_sign": {"agree": 5, "disagree": 1}, "on_each_pair's_order": {"agree": 14, "disagree": 0, "too_close_to_tell": 1}, "mean_difference": 0.105, "mean_absolute_difference_as_percent_of_the_mean_size": 24.4, "mean_absolute_difference_in_changes_between_members_as_percent_of_their_mean_size": 18.0}, "B2GP-PLYP-D3(BJ) against ωB97M-V": {"on_each_member's_sign": {"agree": 5, "disagree": 0, "too_close_to_tell": 1}, "on_each_pair's_order": {"agree": 14, "disagree": 0, "too_close_to_tell": 1}, "mean_difference": -0.015, "mean_absolute_difference_as_percent_of_the_mean_size": 12.8, "mean_absolute_difference_in_changes_between_members_as_percent_of_their_mean_size": 11.1}, "CCSD(T) against ωB97M-V": {"on_each_member's_sign": {"agree": 5, "disagree": 0, "too_close_to_tell": 1}, "on_each_pair's_order": {"agree": 14, "disagree": 0, "too_close_to_tell": 1}, "mean_difference": 0.0233, "mean_absolute_difference_as_percent_of_the_mean_size": 7.6, "mean_absolute_difference_in_changes_between_members_as_percent_of_their_mean_size": 5.7}}}]}